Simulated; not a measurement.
{"formula": "Ca2AgZn3Sn4", "space_group": "P-4m2", "property": "optical response and colour of a metal", "method": {"name": "r²SCAN", "program": "dft", "known_error": "In our tests on 21 metals, its reflectance near 633 nm missed the measured one by 4 percentage points in the median, but by 19 to 28 in copper, TiN and AuAl₂, and in an earlier test by 38 in VN."}, "notes": ["The spectrum is that of independent particles, without local fields or spin–orbit coupling. The free electrons' damping isn't calculated, but taken as 0.1 eV. The transitions between bands are smeared by 0.1 eV, and their lifetimes, which would smooth peaks and dips, are left out.", "A reflectance is a flat surface's at normal incidence, and the colour is that of its mirror reflection in daylight. They and ε are means over polarisations. The film is free-standing and has that mean ε, and the sunlight is AM1.5G. The sphere is far smaller than the wavelength, and a value for a range is a mean over photon energy. The dip is the lowest clear local minimum from 390 to 750 nm, and its place is only rough.", "The lowest plasmon is taken as the first energy at which ε₁ rises through zero with an ε₂ under 2, or under 5 if that zero is sharp. The strongest peak of energy loss can lie far higher. Over 8 eV ε₁ often grazes zero, so the plasmon can be many eV wide, and another zero could have counted. Its energy hasn't been tested against measurement.", "The remaining notes are on the crystal's structure and ground state.", "r²SCAN puts grey tin, the reference for Sn, about 0.1 eV per atom too far below white tin, the metal (against the real difference in Mehl et al., arXiv:2010.07168). So a metal's formation energy can be about 0.1 eV too high for each Sn atom, as our fit to measured intermetallics also finds, with a wide scatter. That changes its energy above the hull only where elemental Sn is a competing phase."], "structure": {"cell": {"a": 4.513, "c": 11.572}, "sites": [["Ca", "2g", 0, 0.5, 0.2364], ["Ag", "1a", 0, 0, 0], ["Zn", "1b", 0.5, 0.5, 0], ["Zn", "2g", 0, 0.5, 0.6409], ["Sn", "1c", 0.5, 0.5, 0.5], ["Sn", "1d", 0, 0, 0.5], ["Sn", "2g", 0, 0.5, 0.8623]], "relaxed_in": "r²SCAN", "starting_structure": "a calculated one from the Alexandria database"}, "values": {"unscreened_plasma_energy_of_free_electrons_eV": 4.42, "least_unscreened_plasma_energy_over_polarisations_eV": 2.45, "polarisation_of_plasmon_and_onset": "across c", "lowest_plasmon_eV": 12.33, "interband_onset_eV": null, "reflectance_percent": {"450 nm": 60, "550 nm": 52, "633 nm": 51, "650 nm": 52}, "permittivity_at_633_nm": {"ε1": 3.8, "ε2": 23}, "dip_in_reflectance": {"wavelength_nm": 570, "reflectance_percent": 51}, "interband_ε2": {"0.5 eV": 45, "0.75 eV": 19, "1 eV": 16, "1.25 eV": 15, "1.5 eV": 20, "2 eV": 23, "3 eV": 21, "5 eV": 5.1}, "colour_CIELAB": {"L*": 78, "a*": 0, "b*": -6, "C*": 6}, "sunlight_absorbed_by_an_opaque_piece_percent": 41, "daylight_through_a_10_nm_film_percent": 19, "width_of_hyperbolic_range_eV": 0.23, "absorption_of_a_small_sphere_in_water_um2_per_um3": {"400 to 700 nm": 11, "700 to 1350 nm": 5.6}, "mean_interband_ε2_from_800_to_2500_nm": 20}, "ground_state": {"method": "r²SCAN", "program": "dft", "energy_above_hull_meV_per_atom": 50, "magnetic_order": "none"}, "notes_on_the_results": {"notes": ["The free electrons' plasma energy is 4.42 eV (5.1 across c and 2.5 along c). The plasmon is given for light polarised across c, where the crystal conducts best. That polarisation's ε₁ first rises through zero at 1.74 eV, but with an ε₂ of 15 that is too damped to count as a plasmon. The lowest zero that is sharp, or has little loss, is the plasmon at 12.33 eV.", "Up to 8 eV, the mean ε₂ of the transitions between bands has a local peak of 26 at 2.5 eV. For light polarised across c, the ε₂ of the transitions between bands is already over 1 at 0.3 eV, the lowest energy that is looked at, so no onset is given. A clear window, in which it stays under 1 just above the plasmon, is looked for only where the plasmon lies under 5 eV.", "At 633 nm, by axis, ε is 3.5 + 16i across c and 4.3 + 38i along c. Depending on the polarisation, it reflects 46% across c and 62% along c, a contrast of 16 points.", "The absorption of a small sphere of it in water has no strong, clear peak between 0.5 and 5 eV, but rises to 94 μm² per μm³ by 5 eV. The sphere's plasmon needs ε₁ near −3.5 and a small ε₂.", "From 0.77 eV to 1.00 eV the crystal is hyperbolic: ε₁ is negative for one polarisation and positive for another, and in both larger in size than ε₂. The loss matters least at 0.88 eV, where ε is −33 + 22i across c and 16 + 11i along c. Its lower end is set by the positive ε₁, and just beyond it ε is 12 + 12i along c. Its upper end is set by the negative ε₁, and just beyond it ε is −21 + 22i across c."]}, "run_times": {"this_property": ["r²SCAN single point with independent-particle optics (10 atoms, 256 k-points, 128-point k-mesh for the optics, 142 bands, k·p interpolation between the k-points): 1.9 min on 4 vCPUs (AMD EPYC)."]}}